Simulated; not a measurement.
{"formula": "La2NiCu3As4", "space_group": "P-4m2", "property": "plasma frequency and Fermi velocity", "method": {"name": "r²SCAN", "program": "The DFT code and BoltzTraP2 26.3.1", "known_error": "In our tests on 28 metals, its plasma frequencies missed the measured ones by 13% in the median and were mostly too high, most of all in the magnets Fe and FeSn, at 1.7 and 2.6 times the measured."}, "notes": ["BoltzTraP2 interpolated the bands from 288 irreducible k-points. The sums over the Fermi surface are at 300 K, without spin–orbit coupling. The plasma frequency is Drude's, unscreened. All electrons are taken to have one mean free path λ, which isn't calculated. Correlations that make electrons heavier are left out."], "values": {"plasma_frequency_eV": 4.21, "rms_fermi_velocity_1e5_m_per_s": 6.63, "resistivity_times_mean_free_path_1e-16_ohm_m2": 20.8, "lowest_plasma_frequency_eV": 2.07, "highest_plasma_frequency_eV": 4.94, "resistivity_times_mean_free_path_along_best_axis_1e-16_ohm_m2": 15.8, "resistivity_times_mean_free_path_along_worst_axis_1e-16_ohm_m2": 55.4}, "structure": {"cell": {"a": 4.329, "c": 9.621}, "sites": [["La", "2g", 0, 0.5, 0.2418], ["Ni", "1a", 0, 0, 0], ["Cu", "1b", 0.5, 0.5, 0], ["Cu", "2g", 0, 0.5, 0.6236], ["As", "1c", 0.5, 0.5, 0.5], ["As", "1d", 0, 0, 0.5], ["As", "2g", 0, 0.5, 0.8741]], "relaxed_in": "r²SCAN", "starting_structure": "a calculated one from the Alexandria database"}, "ground_state": {"method": "r²SCAN", "program": "dft", "energy_above_hull_meV_per_atom": 63, "magnetic_order": "none"}, "notes_on_the_results": {"notes": ["The plasma frequency is 4.94 eV in the ab plane and 2.07 along c, with a root mean square of 4.21. On their own k-mesh, these sums have 0.28 states per eV and atom at the Fermi level.", "The resistivity times λ is 15.8 × 10⁻¹⁶ Ω m² in the ab plane and 55.4 along c, with a harmonic mean of 20.8."]}, "run_times": {"this_property": ["r²SCAN single point with band energies (10 atoms, 256 k-points, bands at 50 k-points): 31 s on 4 vCPUs (AMD EPYC).", "r²SCAN single point with band energies, 4 runs (10 atoms, 256 k-points): from 17 s (bands at 126 k-points) to 34 s (bands at 320 k-points) on 16 vCPUs (AMD EPYC), summing to 1.8 min.", "BoltzTraP2, band interpolation and Boltzmann transport, 3 runs (10 atoms, 5 bands): from 5 s (50 irreducible k-points) to 7 s (288 irreducible k-points) on 4 vCPUs (AMD EPYC), summing to 17 s.", "Together these used 31 vCPU-minutes."]}}